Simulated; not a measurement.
{"formula": "SrTaF7", "space_group": "P2_1/m", "property": "band gap", "method": {"name": "HSE06, without phonons or spin–orbit coupling, but for the values that name the coupling", "program": "dft", "known_error": "We have no test on such crystals, and in our tests on other compounds of early transition metals HSE06 was usually wider than the measured gap, mostly an edge of absorption, by 0.4 to 1.0 eV."}, "notes": ["The change that spin–orbit coupling makes to the gap is from HSE06 made self-consistent with it.", "Coordinates of k are in the reciprocal axes of the conventional cell."], "structure": {"cell": {"a": 4.874, "b": 7.219, "c": 6.717, "beta": 94.31}, "sites": [["Sr", "2e", 0.0314, 0.25, 0.3168], ["Ta", "2e", 0.4644, 0.25, 0.7817], ["F", "2e", 0.1667, 0.25, 0.9541], ["F", "2e", 0.5839, 0.25, 0.5054], ["F", "2e", 0.6486, 0.25, 0.0518], ["F", "4f", 0.1925, 0.0758, 0.6412], ["F", "4f", 0.3235, 0.5266, 0.2153]], "relaxed_in": "r²SCAN", "starting_structure": "a calculated one from the Materials Project"}, "values": {"band_gap_eV": 7.89, "gap_type": "indirect", "valence_top_at": "Γ", "conduction_bottom_at": "zone-boundary point k = (0, 0, 0.5)", "least_direct_gap_eV": 7.98, "least_direct_gap_at": "zone-boundary point k = (0, 0, 0.5)", "band_gap_with_spin_orbit_eV": 7.87, "least_direct_gap_with_spin_orbit_eV": 7.94}, "ground_state": {"method": "r²SCAN", "program": "dft", "energy_above_hull_meV_per_atom": 0, "band_gap_eV": 6.3, "band_gap_with_spin_orbit_eV": 6.27, "magnetic_order": "none"}, "run_times": {"this_property": ["HSE06 single point with band energies, 2 runs (18 atoms): 41 s (24 k-points, bands at 2 k-points) and 45 s (20 k-points, bands at 1 k-point) on 16 vCPUs (AMD EPYC).", "HSE06+SOC single point with band energies (18 atoms, 20 k-points, bands at 1 k-point): 2.5 min on 16 vCPUs (AMD EPYC).", "Together these used 63 vCPU-minutes."]}}